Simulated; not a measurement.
{"formula": "CaAgF6", "space_group": "P-1", "property": "effective masses", "method": {"name": "r²SCAN without spin–orbit coupling or phonons, as the bare bands' conductivity masses, averaged over each edge's carriers at 300 K", "program": "The DFT code and BoltzTraP2 26.3.1"}, "notes": ["A carrier's mass is the harmonic mean over directions.", "The distance to the next band is the least at one k-point, among the states within 0.1 eV of the edge.", "The moments are held in their order, which a real crystal may have lost at 300 K. Another order, even of nearly the same energy, can halve or double a heavy mass.", "The remaining notes are on the crystal's structure and ground state.", "r²SCAN can choose the wrong magnetic order, or give one to a crystal that really has none."], "caution": "Some of these results are doubtful; see the notes after them.", "values": {"electron_mass_mₑ": 8.2, "electron_masses_by_direction_mₑ": {"at 10° from [01−1]": 5.2, "at 8° from [1−1−1]": 6.6, "at 21° from a": 48}, "electron_density_of_states_mass_mₑ": 13, "effective_density_of_conduction_states_at_300_K_per_cm3": 1.2e+21, "distance_to_the_next_conduction_band_of_its_spin_eV": 0.0, "hole_mass_mₑ": 1.7, "hole_masses_by_direction_mₑ": {"along [01−1]": 0.6, "at 13° from [1−1−1]": 14, "at 21° from [110]": 33}, "hole_density_of_states_mass_mₑ": 6.9, "effective_density_of_valence_states_at_300_K_per_cm3": 4.5e+20, "distance_to_the_next_valence_band_of_its_spin_eV": 0.92}, "structure": {"cell": {"a": 4.275, "b": 5.257, "c": 5.612, "alpha": 73.69, "beta": 66.84, "gamma": 78.31}, "sites": [["Ag", "1a", 0, 0, 0], ["Ca", "1h", 0.5, 0.5, 0.5], ["F", "2i", 0.0388, 0.7074, 0.3412], ["F", "2i", 0.3391, 0.8194, 0.7379], ["F", "2i", 0.3134, 0.2411, 0.9462]], "relaxed_in": "r²SCAN", "starting_structure": "a calculated one from the Alexandria database"}, "ground_state": {"method": "r²SCAN", "program": "dft", "energy_above_hull_meV_per_atom": 37, "magnetic_order": "antiferromagnetic"}, "notes_on_the_results": {"notes": ["The gap of these bands, 0.90 eV, is well under HSE06's, 2.20, so their edges may be other states than the real ones, or have other shapes.", "The magnetic cell is twice as large as the crystal's primitive cell. That folds the bands, so the next band can be the same one, brought from another wavevector.", "The remaining notes are on the crystal's structure and ground state.", "Without a U, the gap in r²SCAN of a compound with moments on an open d shell can be several times too narrow."], "on_the_method": {"known_error": "We have no test on magnets or on bands as narrow as its electrons', whose masses depend strongly on the functional, and whose real carriers often hop as small polarons."}}, "run_times": {"this_property": ["r²SCAN single point with band energies, 5 runs (16 atoms, 180 k-points, spin-polarised): from 26 s (bands at 293 k-points) to 61 s (bands at 277 k-points) on 16 vCPUs (AMD EPYC), summing to 3.5 min.", "BoltzTraP2, band interpolation and Boltzmann transport (16 atoms, 8 bands, 666 irreducible k-points): 13 s on 4 vCPUs (AMD EPYC).", "Together these used 57 vCPU-minutes."]}}